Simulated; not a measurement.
{"step": "N(CH3)2* + CH3OH* → HN(CH3)2* + CH3O*", "face": "Mo(110)", "about": "Part of a network of reactions for the thermal atomic layer deposition of Mo on itself. The slab was cut from the crystal at rev-vdW-DF2's lattice (a = 3.149 Å), and is 6.7 Å thick, with its lowest 50% of atoms held. In rev-vdW-DF2's tests of this slab with Cl, CO and an adatom, a finer k-mesh than the energies' moved an energy of adsorption by up to 0.03 eV (1.5%), a wider cell (where the site was the same) by 0.02 eV (0.8%), and more held layers by 0.02 eV (0.9%), where the percentages are of those energies' mean size. ", "method": "Plane-wave PAW DFT in our DFT code. rev-vdW-DF2 made the structures and vibrations, from starts that learned potentials proposed, and r²SCAN+rVV10, optB88-vdW and RPBE are single points on those structures. optB88-vdW is close kin to rev-vdW-DF2, so their agreement shows little, and RPBE has no dispersion, so it binds large fragments too weakly. A star marks what is adsorbed. Each fragment is alone in its cell on a clean face, where a film that grows is crowded and rough. Energies are electronic, with no zero-point energy unless they say so. The slab is Mo64, with its lowest 32 atoms held, in a cell of 1.12 nm² by 25 Å, with a dipole correction. Its k-mesh is 2×2 shifted for structures and 3×3 for energies, which are extrapolated from a Gaussian smearing of 0.2 eV. Each energy had a search for lower electronic states. rev-vdW-DF2's also tested for a magnet, and the other methods have spin only where it found one. Wavenumbers are with the slab held still, so by the reduced mass the stretch of a bond to one of its atoms is too low, by up to about half where that atom is much the lighter. Reactants and products are each at their lowest found, and apart, from runs that aren't among those timed here. Atoms count as bonded within 1.22 times the sum of their covalent radii plus 0.1 Å, and hollows of different stacking aren't told apart.", "search": "The learned potential PET-MAD began 18 scans and 40 guesses with the bonds half made, and refined the lowest, which it also tried at 24 other places. Another learned potential climbed from 32 copies of the lowest tops. DFT tried 4 of the lowest paths, and a lower one may exist. Moves between sites and conformers are taken to be faster than the step. One calculator jumped between all these structures, which is the likely cause of any warning on its trajectory's energy.", "known_errors": ["Against 15 barriers of small molecules on Ru, Rh, Ir and NiAl, derived from measurements (three are those of functionals that match molecular beams, one of them RPBE), the mean absolute error was 0.41 eV (46% of the mean size) in rev-vdW-DF2, 0.50 (55%) in r²SCAN+rVV10, 0.35 (39%) in optB88-vdW and 0.16 (18%) in RPBE. On average rev-vdW-DF2 put the 7 from the gas 0.56 eV (77%) too low, the 5 splittings on the surface 0.29 eV (31%) too low and the 3 recombinations 0.28 eV (22%) too high. In rev-vdW-DF2, 29 differences between them of over 0.2 eV (0.87 on average) were 58% off, and 86% had the right sign. So rev-vdW-DF2 missed our pass mark (0.2 eV and 25%, with differences under 50% off and 85% right in sign). RPBE met it. Trends between faces are barely tested. No measured case had a halogen, a precursor or a large ligand, or was on Mo or a silicide.", "A random 162 steps were searched again on PET-MAD alone, about three times as hard and from another seed. In rev-vdW-DF2 its top was over 0.1 eV lower (about 14% of a typical barrier) in 24, and that much higher in 11. Only 10 of the lower ones were converged saddles that lead to the products, and those were at most 0.5 eV lower.", "As a test of the program alone, VASP made r²SCAN+rVV10 single points on the same structures for 1099 steps of smaller fragments without spin. Its barriers differed from our DFT code's by a mean 0.004 eV (0.6% of their mean size), and by at most 0.03."], "outcome": "The top is a saddle that was converged on DFT's forces, with a negative curvature along its mode. DFT relaxations from its two sides gave the structures before and after it. Those could stop at 0.05 eV/Å, so either may be a shelf and no true minimum.", "top_above_the_reactants_eV": {"rev-vdW-DF2": 0.44, "r²SCAN+rVV10": 0.47, "optB88-vdW": 0.41, "RPBE": 0.4, "range": "0.07 eV, 16% of their mean size (0.06 eV without RPBE)"}, "reaction_energy_eV": {"rev-vdW-DF2": -0.82, "r²SCAN+rVV10": -0.87, "optB88-vdW": -0.87, "RPBE": -0.81, "range": "0.06 eV, 7% of their mean size (0.05 eV without RPBE)", "signs": "agree"}, "rates": {"about": "By transition-state theory, at kT/h over the highest in free energy of the top and the two sides, with no tunnelling, diffusion or count of equivalent paths. Where two fragments meet, a constant is per site, and is to be multiplied by both coverages. The adsorbate's atoms vibrate harmonically on a rigid slab, with imaginary modes and those under 50 cm⁻¹ raised to that, which understates the entropy of what is loosely bound.", "°C": [200, 300, 400], "forward": {"rev-vdW-DF2_zero_point_change_to_the_top_eV": 0.0, "rev-vdW-DF2_prefactor_over_the_top_at_300_°C_per_s": "2.1e+12", "log10_rate_constant_per_s": {"rev-vdW-DF2": [7.6, 8.4, 9.0], "r²SCAN+rVV10": [7.3, 8.2, 8.8], "optB88-vdW": [8.0, 8.7, 9.3], "RPBE": [8.1, 8.8, 9.3], "range": [0.8, 0.6, 0.5], "range_without_RPBE": [0.7, 0.5, 0.5]}}, "backward": {"rev-vdW-DF2_zero_point_change_to_the_top_eV": -0.09, "rev-vdW-DF2_prefactor_over_the_top_at_300_°C_per_s": "5.5e+12", "log10_rate_constant_per_s": {"rev-vdW-DF2": [0.1, 2.4, 4.0], "r²SCAN+rVV10": [-0.7, 1.7, 3.4], "optB88-vdW": [0.0, 2.3, 3.8], "RPBE": [0.7, 2.8, 4.3], "range": [1.4, 1.1, 0.9], "range_without_RPBE": [0.8, 0.7, 0.6]}}}, "in_rev-vdW-DF2": {"apart": {"N(CH3)2*": "N to 2 Mo", "CH3OH*": "O to 1 Mo", "HN(CH3)2*": "N to 1 Mo", "CH3O*": "O to 3 Mo"}, "along_the_path": {"before": {"eV_against_the_top_on_the_structures_mesh": -0.35, "parting_O14–H15_Å": 0.98, "forming_N5–H15_Å": 3.63, "bonded": "N to 2 Mo; O to 1 Mo"}, "top": {"eV_against_the_top_on_the_structures_mesh": 0.0, "parting_O14–H15_Å": 0.99, "forming_N5–H15_Å": 2.16, "bonded": "N to 1 Mo; O to 1 Mo"}, "after": {"eV_against_the_top_on_the_structures_mesh": -0.7, "parting_O14–H15_Å": 1.8, "forming_N5–H15_Å": 1.04, "bonded": "N to 1 Mo; O to 1 Mo"}}, "at_the_top": {"bonds_to_the_slab_Å": {"N5–Mo(s)": [2.08], "O14–Mo(s)": [2.27]}, "own_bonds_Å": {"C1–N5": 1.47, "N5–C6": 1.46, "C10–O14": 1.45}, "bader_charge_e": -0.55, "bader_charges_e": {"C1": 0.3, "N5": -1.09, "C6": 0.3, "C10": 0.44, "O14": -1.11}, "work_function_eV": {"clean": 4.84, "with_it": 3.79}, "d_band_centre_of_the_bonded_atoms_when_clean_eV": -0.21, "largest_move_of_a_slab_atom_Å": 0.13, "wavenumbers_cm-1": "100i 62 74 93 114 128 163 171 187 226 261 265 272 320 490 634 900 960 995 1050 1070 1096 1102 1127 1173 1319 1355 1378 1397 1409 1413 1425 1430 1434 1440 2762 2853 2867 2908 2914 2920 2940 2992 3041 3283", "structure_Å": "C1 0.00 0.00 2.97; H2 0.45 -0.95 3.32; H3 -0.95 -0.22 2.46; H4 -0.23 0.61 3.87; N5 0.91 0.74 2.08; C6 2.15 1.01 2.81; H7 2.81 1.70 2.24; H8 1.94 1.51 3.78; H9 2.72 0.08 3.02; C10 0.55 4.41 3.29; H11 0.21 5.45 3.19; H12 0.37 4.05 4.31; H13 1.62 4.36 3.03; O14 -0.25 3.63 2.36; H15 0.03 2.68 2.40; Mo(s) 0.56 1.33 0.11; Mo(s) -0.30 3.93 0.11"}}, "run_times": ["a search for a fragment's poses with the learned potential PET-MAD (73 atoms): 129 s on 16 vCPUs (AMD EPYC).", "a search for a step's saddles with the learned potential PET-MAD (79 atoms): 1,870 s on 16 vCPUs (AMD EPYC).", "rev-vdW-DF2 search for a saddle and its ends in our DFT code, with the learned potential PET-MAD choosing the steps, 2 runs (79 atoms): 735 to 902 s each on 16 vCPUs (AMD EPYC).", "rev-vdW-DF2 relaxation of a slab in our DFT code (64 atoms): 29 s on 16 vCPUs (AMD EPYC).", "rev-vdW-DF2 single point on a slab in our DFT code, with a search for lower electronic states, 3 runs (64 to 79 atoms): 20 to 525 s each on 16 vCPUs (AMD EPYC).", "r²SCAN+rVV10 single point on a slab in our DFT code, with a search for lower electronic states, 2 runs (64 to 79 atoms): 166 to 246 s each on 16 vCPUs (AMD EPYC).", "optB88-vdW single point on a slab in our DFT code, with a search for lower electronic states, 2 runs (64 to 79 atoms): 41 to 71 s each on 16 vCPUs (AMD EPYC).", "RPBE single point on a slab in our DFT code, with a search for lower electronic states, 2 runs (64 to 79 atoms): 45 to 67 s each on 16 vCPUs (AMD EPYC).", "searches for saddles and their ends with a learned potential, and not DFT (79 atoms): 11 s on one shared H100.", "rev-vdW-DF2 force constants of an adsorbate by finite differences in our DFT code, 3 runs (79 atoms): 613 to 683 s each on 16 vCPUs (AMD EPYC)."]}